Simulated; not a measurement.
{"formula": "LaZnB5O10", "space_group": "P2_1/c", "property": "electric field gradients and quadrupole couplings", "method": {"name": "r²SCAN", "program": "dft", "known_error": "In our tests on 74 crystals, 83 quadrupole couplings of various elements lay typically 10% from the measured ones, and within 25% four times in five, though small ones can be far off."}, "notes": ["The gradients are for atoms at rest. Vzz is the tensor's principal value of largest size. A coupling is the size of eQVzz/h, for the isotope's tabulated quadrupole moment Q (Stone, IAEA, INDC(NDS)-0833, 2021). A site's number counts its element's sites in the structure's order.", "The remaining notes are on the crystal's structure and ground state.", "The gap in r²SCAN is typically 20 to 30% too narrow, by our tests."], "caution": "Some of these results are doubtful; see the notes after them.", "structure": {"cell": {"a": 8.783, "b": 7.61, "c": 12.674, "beta": 131.26}, "sites": [["La", "4e", 0.0537, 0.1842, 0.2348], ["Zn", "4e", 0.4903, 0.5877, 0.8802], ["B", "4e", 0.0957, 0.6728, 0.6103], ["B", "4e", 0.1576, 0.5945, 0.0071], ["B", "4e", 0.2683, 0.0345, 0.0521], ["B", "4e", 0.3559, 0.5832, 0.2671], ["B", "4e", 0.4888, 0.1847, 0.9156], ["O", "4e", 0.0306, 0.7202, 0.9916], ["O", "4e", 0.085, 0.108, 0.9152], ["O", "4e", 0.1207, 0.5391, 0.8915], ["O", "4e", 0.2146, 0.7195, 0.2397], ["O", "4e", 0.2281, 0.5224, 0.6433], ["O", "4e", 0.3184, 0.6253, 0.5098], ["O", "4e", 0.3221, 0.5373, 0.1384], ["O", "4e", 0.3273, 0.0805, 0.8136], ["O", "4e", 0.4389, 0.1531, 0.4328], ["O", "4e", 0.44, 0.1545, 0.1276]], "relaxed_in": "r²SCAN", "starting_structure": "a measured one from the Crystallography Open Database"}, "values": {"sites": {"La": {"Vzz_1e21_V_per_m2": -15.9, "asymmetry": 0.35, "isotope": "139La", "quadrupole_coupling_size_MHz": 79.3, "highest_NQR_line_MHz": 16.8}, "Zn": {"Vzz_1e21_V_per_m2": 6.23, "asymmetry": 0.28, "isotope": "67Zn", "quadrupole_coupling_size_MHz": 18.4, "highest_NQR_line_MHz": 5.43}, "B1": {"Vzz_1e21_V_per_m2": 0.21, "asymmetry": 0.44, "Vzz_axis": "at 39° to its shortest bond (to O)", "isotope": "11B", "quadrupole_coupling_size_MHz": 0.203, "highest_NQR_line_MHz": 0.105}, "B2": {"Vzz_1e21_V_per_m2": 2.54, "asymmetry": 0.32, "Vzz_axis": "at 88° to its shortest bond (to O)", "isotope": "11B", "quadrupole_coupling_size_MHz": 2.5, "highest_NQR_line_MHz": 1.27}, "B3": {"Vzz_1e21_V_per_m2": -0.37, "asymmetry": 0.79, "Vzz_axis": "at 25° to its shortest bond (to O)", "isotope": "11B", "quadrupole_coupling_size_MHz": 0.366, "highest_NQR_line_MHz": 0.201}, "B4": {"Vzz_1e21_V_per_m2": 0.35, "asymmetry": 0.52, "Vzz_axis": "at 83° to its shortest bond (to O)", "isotope": "11B", "quadrupole_coupling_size_MHz": 0.345, "highest_NQR_line_MHz": 0.18}, "B5": {"Vzz_1e21_V_per_m2": 2.61, "asymmetry": 0.17, "Vzz_axis": "at 90° to its shortest bond (to O)", "isotope": "11B", "quadrupole_coupling_size_MHz": 2.56, "highest_NQR_line_MHz": 1.29}, "O1": {"Vzz_1e21_V_per_m2": 8.3, "asymmetry": 0.23, "isotope": "17O", "quadrupole_coupling_size_MHz": 5.14, "highest_NQR_line_MHz": 1.53}, "O2": {"Vzz_1e21_V_per_m2": 8.56, "asymmetry": 0.63, "isotope": "17O", "quadrupole_coupling_size_MHz": 5.3, "highest_NQR_line_MHz": 1.49}, "O3": {"Vzz_1e21_V_per_m2": 5.07, "asymmetry": 0.88, "isotope": "17O", "quadrupole_coupling_size_MHz": 3.14, "highest_NQR_line_MHz": 0.846}, "O4": {"Vzz_1e21_V_per_m2": 8.25, "asymmetry": 0.62, "isotope": "17O", "quadrupole_coupling_size_MHz": 5.11, "highest_NQR_line_MHz": 1.44}, "O5": {"Vzz_1e21_V_per_m2": 8.1, "asymmetry": 0.97, "isotope": "17O", "quadrupole_coupling_size_MHz": 5.01, "highest_NQR_line_MHz": 1.33}, "O6": {"Vzz_1e21_V_per_m2": 8.35, "asymmetry": 0.43, "isotope": "17O", "quadrupole_coupling_size_MHz": 5.17, "highest_NQR_line_MHz": 1.5}, "O7": {"Vzz_1e21_V_per_m2": -7.72, "asymmetry": 0.84, "isotope": "17O", "quadrupole_coupling_size_MHz": 4.78, "highest_NQR_line_MHz": 1.3}, "O8": {"Vzz_1e21_V_per_m2": 7.75, "asymmetry": 0.39, "isotope": "17O", "quadrupole_coupling_size_MHz": 4.8, "highest_NQR_line_MHz": 1.4}, "O9": {"Vzz_1e21_V_per_m2": -6.88, "asymmetry": 0.53, "isotope": "17O", "quadrupole_coupling_size_MHz": 4.26, "highest_NQR_line_MHz": 1.22}, "O10": {"Vzz_1e21_V_per_m2": -10.3, "asymmetry": 0.6, "isotope": "17O", "quadrupole_coupling_size_MHz": 6.35, "highest_NQR_line_MHz": 1.8}}}, "ground_state": {"method": "r²SCAN", "program": "dft", "energy_above_hull_meV_per_atom": 0, "magnetic_order": "none"}, "notes_on_the_results": {"notes": ["By Löwdin's projections, B2's p orbital along the axis of Vzz holds 0.53 electrons, and the two across it 0.63 each on average; B3's p orbital along the axis of Vzz holds 0.59 electrons, and the two across it 0.58 each on average; B5's p orbital along the axis of Vzz holds 0.52 electrons, and the two across it 0.63 each on average. These counts move charge from anions to cations, so they compare only between sites with like neighbours, and to about 0.03 electron. In our tests an imbalance of under 0.2 electron followed the gradient poorly.", "Where the asymmetry is near 1, Vzz's sign and axis say little."]}, "run_times": {"this_property": ["r²SCAN single point with electric field gradients (68 atoms, 75 k-points): 34 s on 16 vCPUs (AMD EPYC).", "r²SCAN single point (68 atoms, 75 k-points): 46 s on 16 vCPUs (AMD EPYC).", "Together these used 21 vCPU-minutes."]}}